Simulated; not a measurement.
{"formula": "ScCoGe2", "space_group": "Pbam", "property": "plasma frequency and Fermi velocity", "method": {"name": "r²SCAN", "program": "The DFT code and BoltzTraP2 26.3.1", "known_error": "In our tests on 28 metals, its plasma frequencies missed the measured ones by 13% in the median and were mostly too high, most of all in the magnets Fe and FeSn, at 1.7 and 2.6 times the measured."}, "notes": ["BoltzTraP2 interpolated the bands from 1582 irreducible k-points. The sums over the Fermi surface are at 300 K, without spin–orbit coupling. The plasma frequency is Drude's, unscreened. All electrons are taken to have one mean free path λ, which isn't calculated. Correlations that make electrons heavier are left out.", "These are the figures of the magnetic order that is given, and can change much with that order.", "The remaining notes are on the crystal's structure and ground state.", "r²SCAN puts the magnetic metals Cr, Fe and Co too low in energy beside many of their compounds, so one that has been made can seem unstable, most of all where that element is among its competing phases.", "r²SCAN can give a metal moments that are too large, or that the real one lacks, and can choose the wrong order."], "caution": "The crystal's structure or ground state is in some doubt; see the notes after the results.", "structure": {"cell": {"a": 9.179, "b": 10.082, "c": 7.907}, "sites": [["Sc", "4g", 0.1652, 0.1794, 0], ["Sc", "8i", 0.1747, 0.4508, 0.2405], ["Co", "4e", 0, 0, 0.2477], ["Co", "8i", 0.0894, 0.7448, 0.2527], ["Ge", "4g", 0.0402, 0.6213, 0], ["Ge", "4g", 0.1249, 0.8988, 0], ["Ge", "4h", 0.0433, 0.6199, 0.5], ["Ge", "4h", 0.1236, 0.9072, 0.5], ["Ge", "8i", 0.1576, 0.1804, 0.3436]], "relaxed_in": "r²SCAN", "starting_structure": "a measured one from the Crystallography Open Database"}, "values": {"plasma_frequency_eV": 1.39, "rms_fermi_velocity_1e5_m_per_s": 1.78, "resistivity_times_mean_free_path_1e-16_ohm_m2": 49.0, "lowest_plasma_frequency_eV": 1.18, "highest_plasma_frequency_eV": 1.59, "resistivity_times_mean_free_path_along_best_axis_1e-16_ohm_m2": 38.6, "resistivity_times_mean_free_path_along_worst_axis_1e-16_ohm_m2": 66.2, "spin_polarisation_of_current_percent": 6}, "ground_state": {"method": "r²SCAN", "program": "dft", "energy_above_hull_meV_per_atom": 6, "magnetic_order": "ferrimagnetic", "kind_of_order_is_decided_in_this_method": false}, "notes_on_the_results": {"notes": ["The plasma frequency is 1.59 eV along b, 1.37 along a and 1.18 along c, with a root mean square of 1.39.", "The resistivity times λ is 38.6 × 10⁻¹⁶ Ω m² along b, 49.4 along a and 66.2 along c, with a harmonic mean of 49.0.", "The mean plasma frequency is 1.01 eV for the majority spin and 0.96 eV for the minority spin, which add in squares. In these sums the two spins have 0.19 and 0.17 states per eV and atom, with root-mean-square velocities of 1.78 and 1.79 × 10⁵ m/s. With one relaxation time, the current's spin polarisation is 6%, in favour of the majority spin.", "The remaining notes are on the crystal's structure and ground state.", "In its magnetic order, a distortion shifts atoms by up to 0.01 Å, which is averaged out in the structure that is given."]}, "run_times": {"this_property": ["r²SCAN single point with band energies, 23 runs (48 atoms, 120 k-points, spin-polarised): from 2.9 min (bands at 40 k-points) to 9.2 min (bands at 197 k-points) on 16 vCPUs (AMD EPYC), summing to 2.5 h.", "BoltzTraP2, band interpolation and Boltzmann transport, 5 runs (48 atoms): from 6 s (32 bands, 40 irreducible k-points) to 21 s (33 bands, 1,582 irreducible k-points) on 4 vCPUs (AMD EPYC), summing to 47 s.", "Together these used 39 vCPU-hours."]}}